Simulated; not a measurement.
{"kind": "a ferroelectric domain wall's energy and its barrier to moving", "material": "HfO₂", "phase": "the polar orthorhombic phase (Pca2₁), with its long axis a, its polar and spacer layers of oxygen stacked along b, and its polar axis c. Its non-polar parent is taken as the cubic fluorite", "condition": "on its own relaxed lattice", "wall": "180° wall on (100), with the tetragonal pattern kept and the polar layers shifted by half a cell", "domains": "B is A under the operation (a,−b,−c) about a cation's site of the cubic fluorite. The tetragonal pattern is the oxygen columns' alternating shift along a.", "route": "As the wall moves, each oxygen stays within its own tetrahedron of cations.", "method": "Plane-wave PAW DFT at 0 K, with no applied field and no zero-point energy, in our DFT code, whose builds are named with the runs below. The main method is r²SCAN+rVV10, on whose forces the structures were relaxed. The periodic cell has 120 sites and two walls, and is 52 Å long. Its first two vectors are the single domain's, and its third was free. The two domains were joined at a plane and relaxed. After a first, narrower search, the learned potential PET-MAD relaxed 180 shaken or shifted copies of one wall, in 2 rounds that each began from the lowest form so far. DFT relaxed 3 forms, that of the first search included, each with the second wall made an image of the first, and the wall's energy is half of the cell's excess. A form was barred if it changed the middle of a domain, moved the wall, left over 11.5 Å with no polar row or reversed the polarisation more than once. The step is a climbing elastic band of 18 images, on which one wall moves by 2.62 Å to its next like place, everywhere at once. PET-MAD relaxed 12 starting paths, and DFT 1 of them, with steps that the potential proposed. For those starts and steps, a rough term for long-range electric fields was added to the potential. r²SCAN and PBEsol each relaxed the main method's form again, on its own relaxed crystal's lattice, and its band too if that form lasted. The values in LDA and HSE06 are single points on the main method's structures, stretched to each one's own lattice, which tend to agree better than separate relaxations would. Our DFT code's energies are on a 4×4×1 k-mesh through Γ, where the relaxations had it shifted, at a cutoff of 540 eV (510 in HSE06). Its search for lower electronic states was on for each of those points, which were closed shells, without spin. A real wall moves far more easily, by small nuclei and with the help of heat.", "numerical_checks": "In a few early wurtzites and PbTiO₃, VASP's wall energies and barriers on the same structures lay within 3% of these. In 19 walls a search three times as wide changed no energy by over 0.1%, and lowered no barrier by over 3.4 mJ/m² (7%). In short cells of 17 wurtzites and PbTiO₃ the RPA's wall energies lay 3 to 14% over r²SCAN's, and its barriers within 9%. In AgI, CuI and CuBr its energies were 25 to 290% higher, and its barriers up to 41%. In nine fluorites its energies lay within 3%, but for the Pbca wall's, which were about 10 mJ/m² (35 to 71%) lower, and its barriers were up to 54% higher. In longer cells GaN's values moved by under 1%, and the energy and barrier of PbTiO₃'s 90° wall by 1.5 and 11%.", "series": ["Domain walls in HfO₂, on its own relaxed lattice, changing the wall", "The 180° wall on (100), with the tetragonal pattern kept and the polar layers shifted by half a cell, moving so that each oxygen stays within its own tetrahedron of cations, in bulk HfO₂ that is strained across its polar axis, changing the biaxial strain", "The 180° wall on (100), with the tetragonal pattern kept and the polar layers shifted by half a cell, moving so that each oxygen stays within its own tetrahedron of cations, in bulk HfO₂ that is strained across its polar axis, changing the strain along a", "The 180° wall on (100), with the tetragonal pattern kept and the polar layers shifted by half a cell, moving so that each oxygen stays within its own tetrahedron of cations, in bulk HfO₂ that is strained across its polar axis, changing the strain along b", "The 180° wall on (100), with the tetragonal pattern kept and the polar layers shifted by half a cell, moving so that each oxygen stays within its own tetrahedron of cations, in crystals of the fluorite family on their own lattices, changing the crystal"], "lab_check": "No measured wall energy, barrier or binding energy was found for HfO₂ or ZrO₂, so these values are unchecked. Of the first twelve 180° walls calculated in Hf₀.₅Zr₀.₅O₂, the main method's lowest is the one that is locally Pbca, which is the one that has been imaged (PMC8814215). That is a weak test, since earlier calculations agree. A preprint's line scans find more La at two of HfO₂'s walls than in the domains (arXiv:2603.15041), and our mark, set beforehand, was that La paired with a vacancy binds by over 0.05 eV at more than half of the walls. It does so at four of the six that were calculated, one of them by only 0.07 eV, and the other two give no binding, since the vacancy hops. That too is weak, as it tests only a sign, and our rule for telling a hop was settled after those runs.", "doubts": ["Some of these results are doubtful; see the notes after them."], "wall_energy_mJ_per_m2": {"r²SCAN+rVV10": 478.2, "PBEsol": 437.1, "LDA": 519.2, "HSE06": 380.1}, "barrier_to_one_step_mJ_per_m2": {"r²SCAN+rVV10": 5.7, "PBEsol": 7.8, "LDA": 14.0}, "frame": "The wall lies in the xy plane, with the domain A above it and B below, and a step moves it upwards, so that B grows. From the non-polar parent, A's cations are shifted against its anions towards +x, and B's towards −x, and at a 90° wall both towards +z as well. A row is a line of atoms along x.", "in_r²SCAN+rVV10": {"single_domain": {"lattice_Å": {"a": 5.231, "b": 5.018, "c": 5.043}, "change_of_polarisation_as_the_wall_passes_by_Berry_phases_µC_per_cm2": 108.0}, "expansion_across_the_wall_pm": 16, "offset_of_A's_cation_lattice_from_B's_along_x_and_y_pm": [-43, -8], "rows_across_the_wall": {"columns": "element, height above the wall (Å), shift along x (Å) from the middle of its four cations in the cubic parent", "rows": ["O -7.9 0.004", "O -7.9 0.549", "O -5.3 0.012", "O -5.3 0.514", "O -2.6 -0.013", "O -2.6 0.448", "O 0.0 -0.222", "O 0.0 0.226", "O 2.6 -0.446", "O 2.6 0.014", "O 5.2 -0.512", "O 5.2 -0.012", "O 7.8 -0.547", "O 7.8 -0.004"]}, "bonds_and_charges": {"about": "An ion's neighbours are the counter-ions within 1.27 times the mean of its three shortest bonds.", "in_a_domain": {"Hf": {"ions_by_number_of_neighbours": {"7": 4}, "shortest_mean_longest_bond_Å": [2.029, 2.143, 2.226], "least_and_most_Bader_charge": [2.73, 2.73]}, "O": {"least_and_most_Bader_charge": [-1.37, -1.36]}}, "within_2.9_Å_of_the_wall": {"O": {"least_and_most_Bader_charge": [-1.39, -1.34]}, "Hf": {"ions_by_number_of_neighbours": {"7": 4}, "shortest_mean_longest_bond_Å": [2.027, 2.151, 2.468], "least_and_most_Bader_charge": [2.72, 2.74]}}, "the_same_at_the_top_of_the_step": {"Hf": {"ions_by_number_of_neighbours": {"6": 2, "7": 4}, "shortest_mean_longest_bond_Å": [2.01, 2.132, 2.337], "least_and_most_Bader_charge": [2.72, 2.74]}, "O": {"least_and_most_Bader_charge": [-1.38, -1.35]}}}, "step": {"wall's_area_in_the_cell_Å2": 25.3, "images'_energies_meV": [0, 1, 2, 4, 5, 7, 7, 7, 7, 7, 7, 9, 8, 7, 6, 4, 2, 1, -1, -1], "share_of_the_step's_dipole_by_formal_charges": [0.0, 0.05, 0.1, 0.16, 0.21, 0.27, 0.32, 0.37, 0.43, 0.49, 0.59, 0.57, 0.62, 0.68, 0.73, 0.79, 0.84, 0.9, 0.95, 1.0], "furthest_move": "O, by 0.45 Å", "order": "The cell's 4 moving rows go together.", "field_that_would_tilt_every_image_below_the_start_to_first_order_MV_per_cm": 0.57}}, "in_PBEsol": {"lattice_Å": {"a": 5.228, "b": 5.018, "c": 5.042}, "change_of_polarisation_as_the_wall_passes_by_Berry_phases_µC_per_cm2": 108.7}, "band_edges": {"about": "On the k-mesh, with the potentials lined up in the middles of the domains.", "r²SCAN+rVV10": {"gap_of_a_single_domain_eV": 4.977, "gap_of_the_cell_with_walls_eV": 4.892, "shifts_of_its_valence_and_conduction_edges_eV": [0.01, -0.08]}, "HSE06": {"gap_of_a_single_domain_eV": 6.106, "gap_of_the_cell_with_walls_eV": 6.037, "shifts_of_its_valence_and_conduction_edges_eV": [0.0, -0.06]}}, "structure_in_r²SCAN+rVV10": {"about": "The atoms within 5.5 Å of the plane where the domains were joined, in Å.", "cell": [[5.043, 0.0, 0.0], [0.0, 5.018, 0.0], [-0.001, -0.166, 52.633]], "atoms": ["Hf 0.150 0.131 -5.136", "Hf 2.683 2.478 -5.465", "O 1.940 4.143 -4.590", "O 4.432 4.141 -3.427", "O 1.423 1.477 -3.833", "O 3.945 1.498 -4.111", "Hf 0.131 2.477 -2.512", "Hf 2.682 0.122 -2.833", "O 1.843 3.551 -1.924", "O 4.316 3.560 -0.901", "O 1.347 1.195 -1.070", "O 3.890 1.166 -1.518", "Hf -0.009 0.144 0.137", "Hf 2.678 2.602 -0.184", "O 1.473 3.865 0.847", "O 3.916 3.812 1.574", "O 0.947 1.174 1.773", "O 3.548 1.229 1.050", "Hf -0.262 2.433 2.804", "Hf 2.426 -0.125 2.486", "O 1.071 3.840 3.689", "O 3.570 3.869 4.141", "O 0.574 1.484 4.544", "O 3.145 1.475 3.525", "Hf -0.267 -0.102 5.455", "Hf 2.285 2.560 5.134"]}, "notes_on_the_results": {"doubts": ["In r²SCAN there is no value, since a slab lost its polarisation.", "So flat a band is near the limit of its relaxation. "]}, "run_times": ["r²SCAN+rVV10 relaxation of the unit cell in our DFT code, with starts or steps proposed by the learned potential PET-MAD, and its Berry phases (12 atoms): 73 s on 8 vCPUs (AMD EPYC).", "r²SCAN+rVV10 relaxations and elastic bands of a clean wall in our DFT code, with starts or steps proposed by the learned potential PET-MAD and a rough term for long-range fields (120 atoms): 3,610 s on 16 vCPUs (Intel Xeon).", "search for a wall's forms by the learned potential PET-MAD, with a rough term for long-range fields, 2 runs (120 atoms): 553 to 644 s each on 16 vCPUs (AMD EPYC, Intel Xeon).", "r²SCAN+rVV10 relaxation of a clean wall in our DFT code, with starts or steps proposed by the learned potential PET-MAD, 4 runs (120 atoms): 283 to 1,585 s each on 16 vCPUs (AMD EPYC 9755, Intel Xeon).", "search for a wall's paths by the learned potential PET-MAD, with a rough term for long-range fields (120 atoms): 1,207 s on 16 vCPUs (AMD EPYC).", "r²SCAN+rVV10 elastic band of a clean wall in our DFT code, with starts or steps proposed by the learned potential PET-MAD and a rough term for long-range fields, 2 runs (120 atoms): 2,234 to 2,990 s each on 16 vCPUs (AMD EPYC).", "r²SCAN+rVV10 single points in our DFT code, with a search for lower electronic states (120 atoms): 709 s on 16 vCPUs (AMD EPYC).", "LDA relaxation of the unit cell in our DFT code, with starts or steps proposed by the learned potential PET-MAD, and its Berry phases (12 atoms): 55 s on 8 vCPUs (AMD EPYC).", "LDA single points in our DFT code, with a search for lower electronic states (120 atoms): 323 s on 16 vCPUs (Intel Xeon).", "HSE06 relaxation of the unit cell in our DFT code, with starts or steps proposed by the learned potential PET-MAD (12 atoms): 63 s on 8 vCPUs (AMD EPYC).", "HSE06 single points in our DFT code, with a search for lower electronic states (120 atoms): 127 s on one H100.", "r²SCAN relaxation of the unit cell in our DFT code, with starts or steps proposed by the learned potential PET-MAD, and its Berry phases (12 atoms): 61 s on 8 vCPUs (AMD EPYC).", "r²SCAN relaxations and elastic bands of a clean wall in our DFT code, with starts or steps proposed by the learned potential PET-MAD and a rough term for long-range fields (120 atoms): 1,099 s on 16 vCPUs (AMD EPYC).", "r²SCAN relaxation of a clean wall in our DFT code, with starts or steps proposed by the learned potential PET-MAD (120 atoms): 576 s on 16 vCPUs (AMD EPYC).", "PBEsol relaxation of the unit cell in our DFT code, with starts or steps proposed by the learned potential PET-MAD, and its Berry phases (12 atoms): 63 s on 8 vCPUs (AMD EPYC).", "PBEsol relaxations and elastic bands of a clean wall in our DFT code, with starts or steps proposed by the learned potential PET-MAD and a rough term for long-range fields (120 atoms): 2,949 s on 16 vCPUs (AMD EPYC).", "PBEsol relaxation of a clean wall in our DFT code, with starts or steps proposed by the learned potential PET-MAD, 2 runs (120 atoms): 229 to 338 s each on 16 vCPUs (AMD EPYC, Intel Xeon).", "PBEsol elastic band of a clean wall in our DFT code, with starts or steps proposed by the learned potential PET-MAD and a rough term for long-range fields, 2 runs (120 atoms): 1,823 to 2,999 s each on 16 vCPUs (AMD EPYC).", "PBEsol single points in our DFT code, with a search for lower electronic states (120 atoms): 173 s on 16 vCPUs (AMD EPYC)."]}